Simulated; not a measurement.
{"formula": "Nb3Te", "space_group": "Pm-3n", "property": "thermal expansion", "method": {"name": "the quasi-harmonic approximation to first order (Grüneisen's relation), by finite displacements in r²SCAN", "program": "The DFT code for the forces and stresses, with our own scripts for the phonons and their sums", "known_error": "In our test of r²SCAN on 24 metals, mostly elements, the mean coefficient near 300 K was typically 10% from the measured one, and nine in ten were within 27%."}, "notes": ["The phonons are frozen waves at 2 special wavevectors, in supercells of up to 16 atoms, with the crystal pulled and pushed by up to 0.8%.", "The modes and the stiffness are kept as at 0 K, so above 300 K a real crystal's coefficient usually rises further than these do.", "The full quasi-harmonic approximation, which lets the crystal soften as it swells and here, as a simplification, takes each frequency as a straight line in the strain, is no surer than the first order.", "In our test, a finer set of wavevectors typically moved the Grüneisen parameter of a group of modes by under 0.1, but by up to 0.4, and its mean frequency by up to 6%.", "The listed modes are at the volume of 0 K, and their Grüneisen parameters are for pressure from all sides. A single mode's is less sure than a group's, above all at a low frequency.", "Left out are defects, melting and other changes of phase, and any anharmonicity beyond the modes' shift with strain.", "A mean coefficient is over the directions, and at one temperature unless a range is named. The bulk moduli are Reuss's bound. Those at 0 and 300 K are the static lattice's at those temperatures' volumes, so they have only the softening that comes from swelling. The modes are grouped by frequency, and their Grüneisen parameters are weighted by heat capacity. Those, the thermal pressures and any compliances are at the volume of 0 K with zero-point motion, and the mean coefficient is the thermal pressure over three times the modulus there.", "The values leave out spin–orbit coupling.", "The remaining notes are on the crystal's structure and ground state.", "The measured crystal that matches it was made under high pressure, and may be only metastable at normal pressure."], "structure": {"cell": {"a": 5.269}, "sites": [["Nb", "6c", 0.25, 0, 0.5], ["Te", "2a", 0, 0, 0]], "relaxed_in": "r²SCAN", "starting_structure": "a measured one from the Crystallography Open Database"}, "values": {"mean_linear_expansion_at_300_K_1e-6_per_K": 8.3, "mean_linear_expansion_by_temperature_1e-6_per_K": {"100 K": 5.5, "200 K": 7.8, "300 K": 8.3, "400 K": 8.6, "500 K": 8.7, "700 K": 8.8, "1000 K": 9.0, "1300 K": 9.1}, "mean_linear_expansion_from_300_to_1000_K_1e-6_per_K": 8.8, "fully_quasi_harmonic_expansion_at_300_K_1e-6_per_K": 8.7, "electrons_part_of_expansion_1e-6_per_K": 0.1, "mean_gruneisen_parameter_at_300_K": 2.0, "mean_frequency_by_third_of_the_modes_cm-1": {"lowest": 117, "middle": 165, "highest": 220}, "gruneisen_parameter_by_third_of_the_modes": {"lowest": 1.9, "middle": 2.0, "highest": 2.0}, "part_of_mean_expansion_by_third_of_the_modes_1e-6_per_K": {"lowest": 2.7, "middle": 2.8, "highest": 2.7}, "thermal_pressure_at_300_K_MPa_per_K": 4.3, "zero_point_swelling_percent_of_volume": 0.32, "volume_at_300_K_Å3_per_atom": 18.44, "density_at_300_K_g_per_cm3": 9.15, "static_bulk_modulus_GPa": 175, "bulk_modulus_at_0_K_GPa": 173, "bulk_modulus_at_300_K_GPa": 170, "heat_capacity_at_constant_pressure_at_300_K_J_per_K_mol_atoms": 24.3, "specific_heat_at_300_K_J_per_g_K": 0.239, "electrons_part_of_heat_capacity_J_per_K_mol_atoms": 0.4, "calculated_wavevectors": [{"at": "X", "percent_of_zone": 50.0, "modes_as_cm-1_and_gruneisen_parameter": [[82, 2.2], [82, 2.2], [87, 1.6], [87, 1.6], [134, 1.9], [134, 1.9], [148, 1.9], [148, 1.9], [150, 1.9], [150, 1.9], [158, 2.3], [158, 2.3], [169, 2.0], [169, 2.0], [187, 1.68], [187, 1.68], [206, 2.13], [206, 2.13], [209, 2.35], [209, 2.35], [215, 1.69], [215, 1.69], [262, 2.27], [262, 2.27]]}, {"at": "M", "percent_of_zone": 50.0, "modes_as_cm-1_and_gruneisen_parameter": [[90, 2.3], [90, 2.3], [117, 2.3], [126, 1.6], [130, 2.0], [137, 1.7], [140, 2.0], [140, 2.0], [144, 1.9], [145, 1.5], [155, 2.0], [155, 2.0], [171, 1.95], [173, 2.38], [173, 2.38], [181, 2.29], [190, 2.08], [208, 2.25], [208, 2.25], [214, 1.56], [214, 1.56], [222, 1.81], [223, 1.79], [256, 2.45]]}]}, "ground_state": {"method": "r²SCAN", "program": "dft", "energy_above_hull_meV_per_atom": 29, "magnetic_order": "none"}, "notes_on_the_results": {"notes": ["The wavevectors were chosen by the learned potentials PET-OMAD and PET-MAD, which give 8.3 and 8.8 × 10⁻⁶/K for the mean coefficient at 300 K, on structures that the potentials relaxed and DFT didn't. In our tests such a set typically missed a denser one's mean coefficient by 1%, and one time in ten by 4%.", "No mode at these wavevectors has a negative Grüneisen parameter.", "In DFT the crystal has no imaginary mode at the wavevectors that were calculated for these numbers, near the volume that zero-point motion gives it. The electrons are smeared by 0.25 eV, which can hide an instability that comes from states near the Fermi level. The crystal is stable throughout the zone in the learned potentials PET-OMAD, PET-MAD and PET-OMat, on structures that the potentials relaxed and DFT didn't.", "A separate calculation of its harmonic spectrum, by frozen waves, found no imaginary mode at its own wavevectors."]}, "run_times": {"this_property": ["The learned potential PET-OMAD, relaxation, and quasi-harmonic phonons in supercells (8-atom unit cell): 66 s on 4 vCPUs (AMD EPYC).", "The learned potential PET-MAD, relaxation, and quasi-harmonic phonons in supercells (8-atom unit cell): 1.8 min on 4 vCPUs (AMD EPYC).", "The learned potential PET-OMat, relaxation, and quasi-harmonic phonons in supercells (8-atom unit cell): 65 s on 4 vCPUs (AMD EPYC).", "r²SCAN single point, 6 runs (8 atoms, 686 k-points): 8 to 15 s each on 4 vCPUs (AMD EPYC), summing to 77 s.", "r²SCAN single point, 10 runs (16 atoms): from 16 s (100 k-points) to 23 s (112 k-points) on 16 vCPUs (AMD EPYC), summing to 3.2 min.", "Together these used 73 vCPU-minutes."]}}